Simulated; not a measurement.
{"formula": "Li3CuO2", "space_group": "Ibam", "property": "refractive index and optical absorption", "method": {"name": "r²SCAN by independent particles, moved to HSE06's gap, without excitons, local fields, phonons or spin–orbit coupling", "program": "dft", "known_error": "In our tests on 54 crystals with direct gaps over 1.2 eV, it missed the refractive index measured below the gap by 3% on average, while Abbe numbers were about a quarter too high, and absorption near the edge was often only half the measured."}, "notes": ["The onsets share the error of HSE06's gap. In our tests on 80 compounds of Cu or Ag, HSE06 missed the measured gap by 0.35 eV on average, and was usually too narrow.", "Coordinates of k are in the reciprocal axes of the conventional cell.", "The remaining notes are on the crystal's structure and ground state.", "r²SCAN binds monovalent Cu in oxides too weakly against divalent Cu and the metal, by about 0.1 eV for each Cu atom in our test against measurement. So it makes Cu₂O unstable against CuO and Cu, though the real one is stable.", "r²SCAN puts Cu's and Ag's filled d levels too high, so such a compound's gap is typically 0.8 to 1.5 eV too narrow, and can close."], "structure": {"cell": {"a": 4.685, "b": 9.33, "c": 5.008}, "sites": [["Li", "4a", 0, 0, 0.25], ["Li", "8g", 0, 0.2568, 0.25], ["Cu", "4d", 0.5, 0, 0], ["O", "8j", 0.2173, 0.1384, 0]], "relaxed_in": "r²SCAN", "starting_structure": "a calculated one from the Alexandria database"}, "values": {"refractive_index_at_long_wavelengths": 1.97, "electronic_permittivity": 3.88, "refractive_index_at_589_nm": 2.04, "refractive_index_at_589_nm_by_polarisation": {"along a": 1.97, "along b": 1.97, "along c": 2.17}, "birefringence_at_long_wavelengths": 0.158, "birefringence_at_589_nm": 0.198, "abbe_number": 19, "onset_of_direct_absorption_at_1_per_μm_eV": 3.42, "onset_above_band_gap_eV": 0.28, "onset_of_direct_absorption_at_10_per_μm_eV": 4.58, "direct_absorption_at_589_nm_per_μm": 0, "efficiency_of_an_ideal_solar_cell_0.5_μm_thick_by_direct_absorption_percent": 1.7}, "ground_state": {"method": "r²SCAN", "program": "dft", "energy_above_hull_meV_per_atom": 22, "magnetic_order": "none"}, "notes_on_the_results": {"notes": ["Every transition is moved up by 0.90 eV, which makes the least direct gap 3.14 eV, as in HSE06. That is also its band gap.", "The transition across r²SCAN's least direct gap, at the zone-boundary point k = (0, 1, 0), is weak: its Kane energy 2|p|²/m is 0.29 eV, as a mean over polarisations (0.00 along a, 0.88 along b and 0.00 along c). The first transition at that point whose mean Kane energy is 1 eV or more lies 1.62 eV higher.", "Some polarisation reaches 1 per μm at 3.24 eV, and at 3.98 eV all of them do, a spread of 0.74 eV. By axis, it is first reached at 3.37 eV along a, 3.24 eV along b and 3.98 eV along c.", "Up to 10 eV, the mean ε₂, smoothed by 0.1 eV, has peaks of 6.0 at 5.0 eV, 4.6 at 6.4 eV and 4.2 at 8.1 eV.", "Sunlight (AM1.5G) offers 1.2 mA/cm² above the band gap of 3.14 eV, of which a film 500 nm thick on a mirror, with no reflection at its front, absorbs 0.7. With only the radiative loss of a perfect absorber with that gap, a film's efficiency would be 1.7%."]}, "run_times": {"this_property": ["HSE06 single point with band energies (12 atoms, 75 k-points, bands at 4 k-points): 9 s on 16 vCPUs (Intel Xeon).", "r²SCAN single point with independent-particle optics (12 atoms, 144 k-points, 36-point k-mesh for the optics, 69 bands, k·p interpolation between the k-points): 24 s on 4 vCPUs (Intel Xeon).", "r²SCAN single point with independent-particle optics (12 atoms, 144 k-points, 1 k-point for the optics, 17 empty bands): 10 s on 4 vCPUs (Intel Xeon).", "Together these used 4.7 vCPU-minutes."]}}